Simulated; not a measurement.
{"formula": "C12H22O2", "space_group": "P2_1", "property": "electric field gradients and quadrupole couplings", "method": {"name": "r²SCAN+rVV10", "program": "dft", "known_error": "In our tests on 74 crystals, 83 quadrupole couplings of various elements lay typically 10% from the measured ones, and within 25% four times in five, though small ones can be far off."}, "notes": ["The gradients are for atoms at rest. Vzz is the tensor's principal value of largest size. A coupling is the size of eQVzz/h, for the isotope's tabulated quadrupole moment Q (Stone, IAEA, INDC(NDS)-0833, 2021). A site's number counts its element's sites in the structure's order.", "Our tests had no ²H. Where water or a CH₃, NH₃ or NH₄ group turns, a measured coupling is an average, and can be far smaller.", "The remaining notes are on the crystal's structure and ground state.", "In a crystal of molecules, the gap in r²SCAN+rVV10 was typically 35 to 45% narrower than by G₀W₀ in our tests."], "caution": "Some of these results are doubtful; see the notes after them.", "structure": {"cell": {"a": 6.997, "b": 5.944, "c": 13.518, "beta": 92.75}, "sites": [["C", "2a", 0.006, 0, 0.289], ["C", "2a", 0.105, 0.7825, 0.8286], ["C", "2a", 0.08, 0.1607, 0.2092], ["C", "2a", 0.1714, 0.7102, 0.5133], ["C", "2a", 0.1713, 0.0406, 0.1226], ["C", "2a", 0.2038, 0.5717, 0.6928], ["C", "2a", 0.2201, 0.8094, 0.7372], ["C", "2a", 0.2229, 0.3286, 0.2561], ["C", "2a", 0.2567, 0.5463, 0.587], ["C", "2a", 0.3555, 0.9157, 0.1524], ["C", "2a", 0.3726, 0.3807, 0.5602], ["C", "2a", 0.4285, 0.7649, 0.0713], ["H", "2a", 0.0081, 0.8234, 0.2665], ["H", "2a", 0.0127, 0.7595, 0.1075], ["H", "2a", 0.054, 0.9443, 0.9494], ["H", "2a", 0.0158, 0.7231, 0.5175], ["H", "2a", 0.0961, 0.013, 0.357], ["H", "2a", 0.1547, 0.936, 0.6874], ["H", "2a", 0.183, 0.6673, 0.8795], ["H", "2a", 0.153, 0.4402, 0.3074], ["H", "2a", 0.2028, 0.6625, 0.4379], ["H", "2a", 0.2051, 0.1698, 0.0679], ["H", "2a", 0.2286, 0.8797, 0.5265], ["H", "2a", 0.2978, 0.4611, 0.7378], ["H", "2a", 0.2868, 0.433, 0.2], ["H", "2a", 0.3346, 0.8168, 0.2195], ["H", "2a", 0.337, 0.2406, 0.2983], ["H", "2a", 0.3677, 0.8607, 0.7548], ["H", "2a", 0.3296, 0.6263, 0.0544], ["H", "2a", 0.408, 0.3557, 0.4837], ["H", "2a", 0.4351, 0.2639, 0.6144], ["H", "2a", 0.4637, 1.0423, 0.1725], ["H", "2a", 0.4321, 0.1936, 0.9062], ["H", "2a", 0.4442, 0.859, 0.0027], ["O", "2a", 0.0352, 0.8986, 0.071], ["O", "2a", 0.073, 0.986, 0.8799]], "relaxed_in": "r²SCAN+rVV10", "starting_structure": "a measured one from the Crystallography Open Database"}, "values": {"sites": {"C1": {"Vzz_1e21_V_per_m2": -0.71, "asymmetry": 0.97}, "C2": {"Vzz_1e21_V_per_m2": 3.6, "asymmetry": 0.28}, "C3": {"Vzz_1e21_V_per_m2": -0.34, "asymmetry": 0.65}, "C4": {"Vzz_1e21_V_per_m2": 0.46, "asymmetry": 0.5}, "C5": {"Vzz_1e21_V_per_m2": 3.81, "asymmetry": 0.07}, "C6": {"Vzz_1e21_V_per_m2": -0.65, "asymmetry": 0.76}, "C7": {"Vzz_1e21_V_per_m2": 0.36, "asymmetry": 0.98}, "C8": {"Vzz_1e21_V_per_m2": 0.49, "asymmetry": 0.27}, "C9": {"Vzz_1e21_V_per_m2": 3.22, "asymmetry": 0.56}, "C10": {"Vzz_1e21_V_per_m2": 0.36, "asymmetry": 0.91}, "C11": {"Vzz_1e21_V_per_m2": 1.98, "asymmetry": 0.56}, "C12": {"Vzz_1e21_V_per_m2": 0.61, "asymmetry": 0.11}, "H1": {"Vzz_1e21_V_per_m2": 2.75, "asymmetry": 0.03, "isotope": "2H", "quadrupole_coupling_size_MHz": 0.19, "highest_NQR_line_MHz": 0.144}, "H2": {"Vzz_1e21_V_per_m2": 3.43, "asymmetry": 0.16, "isotope": "2H", "quadrupole_coupling_size_MHz": 0.237, "highest_NQR_line_MHz": 0.187}, "H3": {"Vzz_1e21_V_per_m2": 3.08, "asymmetry": 0.2, "isotope": "2H", "quadrupole_coupling_size_MHz": 0.213, "highest_NQR_line_MHz": 0.17}, "H4": {"Vzz_1e21_V_per_m2": 2.74, "asymmetry": 0.03, "isotope": "2H", "quadrupole_coupling_size_MHz": 0.189, "highest_NQR_line_MHz": 0.143}, "H5": {"Vzz_1e21_V_per_m2": 2.76, "asymmetry": 0.02, "isotope": "2H", "quadrupole_coupling_size_MHz": 0.191, "highest_NQR_line_MHz": 0.144}, "H6": {"Vzz_1e21_V_per_m2": 2.74, "asymmetry": 0.01, "isotope": "2H", "quadrupole_coupling_size_MHz": 0.189, "highest_NQR_line_MHz": 0.142}, "H7": {"Vzz_1e21_V_per_m2": 2.57, "asymmetry": 0.09, "isotope": "2H", "quadrupole_coupling_size_MHz": 0.177, "highest_NQR_line_MHz": 0.137}, "H8": {"Vzz_1e21_V_per_m2": 2.82, "asymmetry": 0.03, "isotope": "2H", "quadrupole_coupling_size_MHz": 0.195, "highest_NQR_line_MHz": 0.148}, "H9": {"Vzz_1e21_V_per_m2": 2.85, "asymmetry": 0.03, "isotope": "2H", "quadrupole_coupling_size_MHz": 0.197, "highest_NQR_line_MHz": 0.149}, "H10": {"Vzz_1e21_V_per_m2": 2.56, "asymmetry": 0.07, "isotope": "2H", "quadrupole_coupling_size_MHz": 0.177, "highest_NQR_line_MHz": 0.136}, "H11": {"Vzz_1e21_V_per_m2": 2.75, "asymmetry": 0.03, "isotope": "2H", "quadrupole_coupling_size_MHz": 0.19, "highest_NQR_line_MHz": 0.144}, "H12": {"Vzz_1e21_V_per_m2": 2.7, "asymmetry": 0.02, "isotope": "2H", "quadrupole_coupling_size_MHz": 0.186, "highest_NQR_line_MHz": 0.141}, "H13": {"Vzz_1e21_V_per_m2": 2.8, "asymmetry": 0.03, "isotope": "2H", "quadrupole_coupling_size_MHz": 0.194, "highest_NQR_line_MHz": 0.147}, "H14": {"Vzz_1e21_V_per_m2": 2.71, "asymmetry": 0.03, "isotope": "2H", "quadrupole_coupling_size_MHz": 0.187, "highest_NQR_line_MHz": 0.142}, "H15": {"Vzz_1e21_V_per_m2": 2.78, "asymmetry": 0.02, "isotope": "2H", "quadrupole_coupling_size_MHz": 0.192, "highest_NQR_line_MHz": 0.145}, "H16": {"Vzz_1e21_V_per_m2": 2.79, "asymmetry": 0.01, "isotope": "2H", "quadrupole_coupling_size_MHz": 0.193, "highest_NQR_line_MHz": 0.145}, "H17": {"Vzz_1e21_V_per_m2": 2.79, "asymmetry": 0.03, "isotope": "2H", "quadrupole_coupling_size_MHz": 0.193, "highest_NQR_line_MHz": 0.146}, "H18": {"Vzz_1e21_V_per_m2": 2.93, "asymmetry": 0.06, "isotope": "2H", "quadrupole_coupling_size_MHz": 0.202, "highest_NQR_line_MHz": 0.155}, "H19": {"Vzz_1e21_V_per_m2": 2.93, "asymmetry": 0.07, "isotope": "2H", "quadrupole_coupling_size_MHz": 0.202, "highest_NQR_line_MHz": 0.155}, "H20": {"Vzz_1e21_V_per_m2": 2.78, "asymmetry": 0.03, "isotope": "2H", "quadrupole_coupling_size_MHz": 0.192, "highest_NQR_line_MHz": 0.145}, "H21": {"Vzz_1e21_V_per_m2": 2.74, "asymmetry": 0.03, "isotope": "2H", "quadrupole_coupling_size_MHz": 0.189, "highest_NQR_line_MHz": 0.143}, "H22": {"Vzz_1e21_V_per_m2": 2.8, "asymmetry": 0.03, "isotope": "2H", "quadrupole_coupling_size_MHz": 0.193, "highest_NQR_line_MHz": 0.146}, "O1": {"Vzz_1e21_V_per_m2": -16.2, "asymmetry": 0.88, "Vzz_axis": "at 87° to the line to its nearest atom, an H", "isotope": "17O", "quadrupole_coupling_size_MHz": 10.0, "highest_NQR_line_MHz": 2.71}, "O2": {"Vzz_1e21_V_per_m2": -15.7, "asymmetry": 0.9, "Vzz_axis": "at 90° to the line to its nearest atom, an H", "isotope": "17O", "quadrupole_coupling_size_MHz": 9.75, "highest_NQR_line_MHz": 2.62}}}, "ground_state": {"method": "r²SCAN+rVV10", "program": "dft", "energy_above_hull_meV_per_atom": 105, "magnetic_order": "none"}, "notes_on_the_results": {"notes": ["By Löwdin's projections, O1's p orbital along the axis of Vzz holds 1.91 electrons, and the two across it 1.50 each on average; O2's p orbital along the axis of Vzz holds 1.92 electrons, and the two across it 1.50 each on average. These counts move charge from anions to cations, so they compare only between sites with like neighbours, and to about 0.03 electron. In our tests such counts followed large changes of a gradient, but not always those of about 10%.", "Where the asymmetry is near 1, Vzz's sign and axis say little.", "The remaining notes are on the crystal's structure and ground state.", "Its volume ends 6% smaller than in the measured structure from which it began. The calculation leaves out thermal and zero-point expansion."]}, "run_times": {"this_property": ["r²SCAN+rVV10 single point with electric field gradients (72 atoms, 64 k-points): 17 s on 16 vCPUs (AMD EPYC).", "r²SCAN+rVV10 single point (72 atoms, 64 k-points): 38 s on 16 vCPUs (AMD EPYC).", "Together these used 15 vCPU-minutes."]}}